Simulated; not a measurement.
{"formula": "RhZnAl3", "space_group": "P2_1/c", "property": "relaxed structure and formation energy", "method": {"name": "r²SCAN", "program": "dft", "known_error": "On alloys and other crystals with few anions or none in our tests, it missed measured formation enthalpies by 0.05 eV per atom and volumes by 1.5% on average. Its competing phases and elements may have used any of our builds. Put on one zero, their energies agreed within 0.13 meV per atom in nine of ten, but about one magnetic run in fifty ended in another state."}, "notes": ["A learned potential took the relaxation's first steps, and DFT finished it. No distortion of lower symmetry was looked for, except any that an order of spins or orbitals brings, so the crystal may be unstable against one.", "The hull is built from a list of measured and predicted phases of these elements, in the same method. Most of those were relaxed by a learned potential and then loosely by DFT, which in a few left the potential's cell as it was.", "In our tests the cohesive energies of 22 transition metals missed by 0.4 eV per atom on average, and a compound carries its elements' errors in proportion.", "A label such as Al1 counts that element's sites, in the structure's order.", "The formation energy is relative to fcc Rh, hcp Zn and fcc Al.", "Our list of phases has no other structure of this formula, so none was compared."], "caution": "Some of these results are doubtful; see the notes after them.", "structure": {"cell": {"a": 4.951, "b": 6.839, "c": 8.83, "beta": 90.74}, "sites": [["Rh", "4e", 0.2324, 0.1504, 0.1893], ["Zn", "4e", 0.4897, 0.6722, 0.5726], ["Al", "4e", 0.0163, 0.1747, 0.9242], ["Al", "4e", 0.2481, 0.653, 0.8516], ["Al", "4e", 0.2606, 0.5172, 0.1895]], "relaxed_in": "r²SCAN", "before_relaxation": {"source": "a calculated one from the Alexandria database", "space_group": "P2_1/c", "cell": {"a": 5.007, "b": 6.885, "c": 8.874, "beta": 90.72}, "sites": [["Rh", "4e", 0.2293, 0.1506, 0.1898], ["Zn", "4e", 0.4905, 0.6717, 0.5719], ["Al", "4e", 0.0164, 0.1738, 0.9239], ["Al", "4e", 0.2459, 0.6508, 0.8537], ["Al", "4e", 0.2623, 0.5178, 0.1879]]}}, "values": {"formation_energy_eV_per_atom": -0.497, "energy_above_hull_meV_per_atom": 63, "cohesive_energy_eV_per_atom": 4.03, "band_gap_eV": 0.0, "states_at_fermi_level_per_eV_per_atom": 0.02, "unenhanced_sommerfeld_coefficient_mJ_per_K2_per_mol_of_atoms": 0.05, "density_g_per_cm3": 5.54, "volume_Å3_per_atom": 14.95, "magnetic_order": "none", "dimensions_of_bonding": 3, "is_polar": false, "nearest_neighbours_Å": {"Zn–Al": 2.45, "Rh–Al": 2.51}, "neighbours": {"Rh": "9 Al at 2.51 to 2.93 Å and 3 Zn (1 at 2.71, 1 at 2.75 and 1 at 2.78 Å)", "Zn": "6 Al at 2.45 to 2.76 Å, 1 Zn at 2.69 Å and 3 Rh (1 at 2.71, 1 at 2.75 and 1 at 2.78 Å)", "Al1": "2 Zn at 2.45 and 2.51 Å, 3 Rh (1 at 2.57, 1 at 2.63 and 1 at 2.73 Å) and 5 Al at 2.66 to 2.75 Å", "Al2": "3 Rh (1 at 2.52, 1 at 2.75 and 1 at 2.93 Å), 2 Zn at 2.57 and 2.76 Å and 6 Al at 2.66 to 3.12 Å", "Al3": "3 Rh (1 at 2.51, 1 at 2.83 and 1 at 2.86 Å), 2 Zn at 2.63 and 2.75 Å and 6 Al at 2.67 to 3.12 Å"}, "lowest_mixture_of_other_formulas": [{"formula": "Rh2Al5", "space_group": "P6_3/mmc", "share_of_atoms": 0.525, "formation_energy_eV_per_atom": -0.797, "structure_is_from": "the Materials Project"}, {"formula": "Rh2Al9", "space_group": "P2_1/c", "share_of_atoms": 0.275, "formation_energy_eV_per_atom": -0.517, "structure_is_from": "the Materials Project"}, {"formula": "Zn", "share_of_atoms": 0.2}], "energy_above_that_mixture_meV_per_atom": 63}, "notes_on_the_results": {"notes": ["The states at the Fermi level are averaged over about 0.1 eV. Its bands overlap so little that this average may be what gives it most of them, so they and the Sommerfeld coefficient are only rough.", "No lower state came from starting with parallel spins.", "Any gap is under 0.05 eV, as the valence and conduction bands touch or nearly do.", "Its bands, in r²SCAN, touch or overlap only slightly, and that functional can close a real gap."]}, "run_times": {"relaxation_and_ground_state": ["The learned potential PET-MAD, first guess at the structure, which DFT may not use (20 atoms): 17 s on 4 vCPUs (AMD EPYC).", "r²SCAN single point (20 atoms, 36 k-points, spin-polarised): 20 s on 4 vCPUs (AMD EPYC).", "r²SCAN single point, 4 runs (20 atoms): from 6 s (112 k-points, light settings) to 13 s (280 k-points) on 16 vCPUs (AMD EPYC), summing to 39 s.", "r²SCAN relaxation, 2 runs (20 atoms): 10 s (72 k-points, 6 steps) and 12 s (120 k-points, 4 steps) on 16 vCPUs (AMD EPYC).", "r²SCAN single point with band energies, 3 runs (20 atoms, 144 k-points): from 11 s (bands at 60 k-points) to 23 s (bands at 229 k-points) on 16 vCPUs (AMD EPYC), summing to 46 s.", "Together these used 31 vCPU-minutes."]}}